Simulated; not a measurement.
{"formula": "Hf3ZrPd12", "space_group": "P4/mmm", "property": "orbital make-up of the electronic states", "method": {"name": "r²SCAN, with Löwdin's projections of the states", "program": "our DFT code", "known_error": "In our tests on 61 crystals, our DFT code and VASP agreed within 0.05 eV on a centre and 1 point on a share nine times in ten, but another choice of orbitals often changes a share by 10 to 60% of itself, and typically moves a centre by 0.1 eV, or by 0.3 for an early metal's d and 0.7 for a metal's p."}, "notes": ["Our DFT code projects the states on free atoms' orbitals, made orthogonal by Löwdin's method, and our own script averages over energy, so counts and shares are approximate.", "A shell's centre is the mean energy of the middle 80% of its filled states, over all its element's atoms, and its marks are the means around their 10% and 90% points. Its count includes its share of the bonds, so a formally empty shell has one too.", "Energies are from the Fermi level, and states are counted down to −12 eV, or −17 for Hf 5d and Zr 4d. A shell may have gaps between its marks, so its centre is a mean and needn't be a level. Weight in a distant band can pull a mark far out, and the centre too.", "Densities of states are of both spins, and are converged to about 5%, except beside narrow peaks and in dips. Those at the Fermi level are averaged over about 0.1 eV, so beside a steep edge they take in its tail.", "These states are calculated without spin–orbit coupling, which would split Hf 5d."], "caution": "Some of these results are doubtful; see the notes after them.", "structure": {"cell": {"a": 3.984, "c": 15.951}, "sites": [["Hf", "1a", 0, 0, 0], ["Hf", "2g", 0, 0, 0.2496], ["Zr", "1b", 0, 0, 0.5], ["Pd", "1c", 0.5, 0.5, 0], ["Pd", "1d", 0.5, 0.5, 0.5], ["Pd", "2h", 0.5, 0.5, 0.2494], ["Pd", "4i", 0, 0.5, 0.1247], ["Pd", "4i", 0, 0.5, 0.374]], "relaxed_in": "r²SCAN", "starting_structure": "a calculated one from the Alexandria database"}, "values": {"filled_shells": {"Hf 5d": {"electrons_per_atom": 2.7, "centre_eV": -4.36, "lower_mark_eV": -6.4, "upper_mark_eV": -1.8}, "Zr 4d": {"electrons_per_atom": 2.8, "centre_eV": -4.23, "lower_mark_eV": -6.3, "upper_mark_eV": -1.7}, "Pd 4d": {"electrons_per_atom": 9.2, "centre_eV": -4.36, "lower_mark_eV": -6.1, "upper_mark_eV": -2.5}}, "states_at_the_fermi_level_per_eV_per_atom": 0.18, "mean_states_per_eV_per_atom_in_ranges_from_the_fermi_level": {"−1.5 to 0 eV": 0.074, "−0.3 to 0 eV": 0.078, "0 to 0.3 eV": 0.66, "0 to 1.5 eV": 1.15}, "shares_at_the_fermi_level_percent": {"Hf 5d": 23, "Zr 4d": 20, "Pd 4d": 16, "the rest": 42}, "states_at_the_fermi_level_per_eV_per_atom_of_its_element": {"Hf 5d": 0.22, "Zr 4d": 0.56, "Pd 4d": 0.037}}, "ground_state": {"method": "r²SCAN", "program": "our DFT code", "energy_above_hull_meV_per_atom": 19, "magnetic_order": "none"}, "notes_on_the_results": {"notes": ["Within 1.5 eV of the Fermi level the density of states, per eV and atom and averaged over about 0.1 eV, is highest (2.21) at +0.45 eV. It stays above half of that from +0.23 to +1.08 eV. Within 1.5 eV of the Fermi level it is lowest (0.034) at −0.40 eV.", "The rest of the states lies in shells that aren't named, such as most elements' outer s, or in no orbital, as between the atoms. At the Fermi level it is so large that the named shells are a poor description. Most metals' empty p shells aren't projected on, so their neighbours' counts and shares take in part of that weight."]}, "run_times": {"this_property": ["Our DFT code, r²SCAN single point with density of states (16 atoms, 243 k-points, 1,445-point k-mesh for the density of states): 73 s on 16 vCPUs (Intel Xeon)."]}}